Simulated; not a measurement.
{"formula": "Rh6PdPt", "space_group": "P4/mmm", "property": "plasma frequency and Fermi velocity", "method": {"name": "r²SCAN", "program": "The DFT code and BoltzTraP2 26.3.1", "known_error": "In our tests on 28 metals, its plasma frequencies missed the measured ones by 13% in the median and were mostly too high, most of all in the magnets Fe and FeSn, at 1.7 and 2.6 times the measured."}, "notes": ["BoltzTraP2 interpolated the bands from 15840 irreducible k-points. The sums over the Fermi surface are at 300 K, without spin–orbit coupling. The plasma frequency is Drude's, unscreened. All electrons are taken to have one mean free path λ, which isn't calculated. Correlations that make electrons heavier are left out."], "values": {"plasma_frequency_eV": 7.51, "rms_fermi_velocity_1e5_m_per_s": 4.4, "resistivity_times_mean_free_path_1e-16_ohm_m2": 4.18, "lowest_plasma_frequency_eV": 7.23, "highest_plasma_frequency_eV": 7.65, "resistivity_times_mean_free_path_along_best_axis_1e-16_ohm_m2": 4.05, "resistivity_times_mean_free_path_along_worst_axis_1e-16_ohm_m2": 4.46}, "structure": {"cell": {"a": 3.833, "c": 7.653}, "sites": [["Rh", "1a", 0, 0, 0], ["Rh", "1b", 0, 0, 0.5], ["Rh", "4i", 0, 0.5, 0.2511], ["Pd", "1c", 0.5, 0.5, 0], ["Pt", "1d", 0.5, 0.5, 0.5]], "relaxed_in": "r²SCAN", "starting_structure": "a calculated one from the Alexandria database"}, "ground_state": {"method": "r²SCAN", "program": "dft", "energy_above_hull_meV_per_atom": 54, "magnetic_order": "none"}, "notes_on_the_results": {"notes": ["The plasma frequency is 7.65 eV in the ab plane and 7.23 along c, with a root mean square of 7.51. On their own k-mesh, these sums have 1.56 states per eV and atom at the Fermi level.", "The resistivity times λ is 4.05 × 10⁻¹⁶ Ω m² in the ab plane and 4.46 along c, with a harmonic mean of 4.18."]}, "run_times": {"this_property": ["r²SCAN single point with band energies, 2 runs (8 atoms, 384 k-points): 25 s (bands at 75 k-points) and 28 s (bands at 175 k-points) on 4 vCPUs (Intel Xeon).", "r²SCAN single point with band energies, 39 runs (8 atoms, 384 k-points): from 10 s (bands at 866 k-points) to 43 s (bands at 932 k-points) on 16 vCPUs, summing to 14 min.", "BoltzTraP2, band interpolation and Boltzmann transport, 5 runs (8 atoms): from 7 s (15 bands, 175 irreducible k-points) to 77 s (14 bands, 2,907 irreducible k-points) on 4 vCPUs (AMD EPYC), summing to 1.9 min.", "BoltzTraP2, band interpolation and Boltzmann transport, 2 runs (8 atoms, 15 bands): 5.9 min (7,800 irreducible k-points) and 22 min (15,840 irreducible k-points) on 32 vCPUs (AMD EPYC).", "Together these used 19 vCPU-hours."]}}